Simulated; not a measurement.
{"formula": "Cr2TiO5", "space_group": "Cmcm", "property": "refractive index and optical absorption", "method": {"name": "r²SCAN+U by independent particles, moved to HSE06's gap, without excitons, local fields, phonons or spin–orbit coupling", "program": "dft", "known_error": "We have no test on magnets, and in our tests on 54 other crystals with direct gaps over 1.2 eV, it missed the refractive index measured below the gap by 3% on average."}, "notes": ["In a magnet one shift for all transitions is crude, and those within an ion's own shell, which colour many such crystals, are missing.", "The onsets share the error of HSE06's gap. In our tests on 44 magnetic insulators of 3d metals, HSE06 missed the measured gap, mostly an edge of absorption, by 0.7 eV on average, and was usually too wide.", "Coordinates of k are in the reciprocal axes of the conventional cell.", "The remaining notes are on the crystal's structure and ground state.", "In our tests on oxides, the gap in r²SCAN with a U missed measured ones by 0.5 eV on average, and was about as often too wide as too narrow.", "r²SCAN+U can choose the wrong magnetic order, or give one to a crystal that really has none."], "structure": {"cell": {"a": 3.831, "b": 9.549, "c": 9.668}, "sites": [["Cr", "8f", 0, 0.1431, 0.0583], ["Ti", "4c", 0, 0.8094, 0.25], ["O", "4c", 0, 0.2436, 0.25], ["O", "8f", 0, 0.0501, 0.6199], ["O", "8f", 0, 0.314, 0.5685]], "relaxed_in": "r²SCAN+U (U = 1 eV on Cr and 1.4 eV on Ti)", "starting_structure": "a calculated one from the Open Quantum Materials Database"}, "values": {"refractive_index_at_long_wavelengths": 2.21, "electronic_permittivity": 4.9, "refractive_index_at_589_nm": 2.3, "refractive_index_at_589_nm_by_polarisation": {"along a": 2.27, "along b": 2.3, "along c": 2.35}, "birefringence_at_long_wavelengths": 0.083, "birefringence_at_589_nm": 0.082, "abbe_number": 17, "onset_of_direct_absorption_at_1_per_μm_eV": 3.3, "onset_above_band_gap_eV": 0.3, "onset_of_direct_absorption_at_10_per_μm_eV": 3.77, "direct_absorption_at_589_nm_per_μm": 0, "efficiency_of_an_ideal_solar_cell_0.5_μm_thick_by_direct_absorption_percent": 2.0}, "ground_state": {"method": "r²SCAN+U", "program": "dft", "energy_above_hull_meV_per_atom": 43, "magnetic_order": "ferromagnetic"}, "notes_on_the_results": {"notes": ["Every transition is moved up by 1.25 eV, which makes the least direct gap 3.09 eV, as in HSE06. The band gap in HSE06 is 3.00 eV, and without a phonon or the flip of a spin nothing is absorbed between the two.", "The transition across r²SCAN+U's least direct gap, at the zone-boundary point k = (0, 1, 0), is forbidden or nearly so: its Kane energy 2|p|²/m is under 0.01 eV. The first transition at that point whose mean Kane energy is 1 eV or more lies 0.66 eV higher.", "Some polarisation reaches 1 per μm at 3.25 eV, and at 3.41 eV all of them do, a spread of 0.15 eV. By axis, it is first reached at 3.39 eV along a, 3.25 eV along b and 3.41 eV along c.", "Up to 10 eV, the mean ε₂, smoothed, has peaks of 3.6 at 4.2 eV, 5.3 at 6.3 eV and 7.2 at 7.4 eV.", "Sunlight (AM1.5G) offers 1.8 mA/cm² above the band gap of 3.00 eV, of which a film 500 nm thick on a mirror, with no reflection at its front, absorbs 0.8 by direct transitions. With only the radiative loss of a perfect absorber with that gap, a film's efficiency would be 2.0%.", "The remaining notes are on the crystal's structure and ground state.", "The gap depends on the magnetic order: on the k-points of the final runs in r²SCAN+U, an order with opposed spins at +3.7 meV per Cr has a gap about 0.3 eV wider than the given order's."]}, "run_times": {"this_property": ["HSE06 single point with band energies (16 atoms, 81 k-points, bands at 7 k-points, spin-polarised): 30 s on 16 vCPUs (AMD EPYC).", "r²SCAN+U single point with independent-particle optics, 2 runs (16 atoms, 240 k-points, spin-polarised): 29 s (1 k-point for the optics, 52 empty bands) and 10 min (72 empty bands) on 16 vCPUs (AMD EPYC).", "Together these used 3.0 vCPU-hours."]}}